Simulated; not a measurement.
{"fragment": "Hf(CpH)(NH2)", "formula": "HfC5H8N", "abbreviations": {"CpH": "cyclopentadiene, C5H6"}, "face": "HfN(100)", "about": "Part of a network of reactions for the thermal atomic layer deposition of HfN on itself. The slab was cut from the crystal at rev-vdW-DF2's lattice (a = 4.529 Å), and is 6.9 Å thick, with its lowest 50% of atoms held and Hf and N outermost. In rev-vdW-DF2 it had the lowest surface energy of 6 endings with the film's own formula, of 6 low-index faces that aren't polar, each in its smallest cell. In rev-vdW-DF2's tests of this slab with Cl, CO and an adatom, a finer k-mesh than the energies' moved an energy of adsorption by up to 0.02 eV (1.1%), a wider cell (where the site was the same) by 0.01 eV (0.6%), and more held layers by 0.07 eV (3.0%), where the percentages are of those energies' mean size. Its low work function can bring the program's warning of density in the vacuum, but 7.5 Å more vacuum moved the energies of NH₃, NH₂ and Br by at most 0.001 eV (0.1% of their binding). Vibrations are taken on a rigid slab, so by the reduced mass the stretch of a bond to one of its N, other than H's, can be a quarter or more too low.", "method": "Plane-wave PAW DFT. rev-vdW-DF2 made the structures and vibrations, from starts that learned potentials proposed, and r²SCAN+rVV10, optB88-vdW and RPBE are single points on those structures. optB88-vdW is close kin to rev-vdW-DF2, so their agreement shows little, and RPBE has no dispersion, so it binds large fragments too weakly. A star marks what is adsorbed. Each fragment is alone in its cell on a clean face, where a film that grows is crowded and rough. Energies are electronic, with no zero-point energy unless they say so. The slab is Hf40N40, with its lowest 40 atoms held, in a cell of 1.03 nm² by 25 Å, with a dipole correction. Its k-mesh is 2×2 shifted for structures and 3×3 for energies, which are extrapolated from a Gaussian smearing of 0.2 eV. Each energy had a search for lower electronic states. rev-vdW-DF2's also tested for a magnet, and the other methods have spin only where it found one. Free molecules and solids were relaxed in rev-vdW-DF2 too, in cells and meshes of their own, and each method has one cutoff for them and the slab. Atoms count as bonded within 1.22 times the sum of their covalent radii plus 0.1 Å, and hollows of different stacking aren't told apart. Wavenumbers are with the slab held still, so by the reduced mass the stretch of a bond to one of its atoms is too low, by up to about half where that atom is much the lighter.", "search": "The learned potential PET-MAD relaxed 112 starts, which were made by docking it at random sites. It then tried 96 changes to the lowest. Another learned potential relaxed 144 more starts. DFT relaxed 3 of the proposed structures.", "known_errors": ["Against 9 binding energies of H, O and small molecules on Ru, Rh and Ir, derived from measurements, the mean absolute error was 0.33 eV (29% of the mean size) in rev-vdW-DF2, 0.49 (43%) in r²SCAN+rVV10, 0.33 (29%) in optB88-vdW and 0.29 (25%) in RPBE. In rev-vdW-DF2, all of them were too strong. RPBE's error is mostly that of NH₃ and two alkanes, which it binds too weakly or not at all. In rev-vdW-DF2, 7 differences between them of over 0.2 eV (0.61 on average) were 25% off, and 100% had the right sign. So rev-vdW-DF2 missed our pass mark (0.2 eV and 25%, with differences under 50% off and 85% right in sign). Trends between faces are barely tested. No measured case had a halogen, a precursor or a large ligand, or was on Mo or a compound.", "In all 26 whole reactions that were checked against tabulated enthalpies (of metal halides, carbonyls and RuO₄), all four methods put the way from the gaseous precursor to the film too far uphill, by a mean 1.6 to 1.9 eV a molecule (47% to 57% of the mean size). Their spread doesn't show this error, and how it's shared among the steps is unknown.", "A random 75 early fragments were searched again, about three times as hard and from another seed. In rev-vdW-DF2 that found a state over 0.1 eV lower (3% of a mean formation energy) in 6 of them, by at most 0.8 eV. The larger ones among them had had about 50 to 65 starts on PET-MAD, where later ones have 112."], "first_starts_that_became_something_else_on_PET-MAD": {"HfH(NH2)(Cp)*": 4}, "formation_energy_eV": {"reaction": "Hf(solid) + 5 CH4(g) + NH3(g) → Hf(CpH)(NH2)* + 7.5 H2(g)", "rev-vdW-DF2": 3.31, "r²SCAN+rVV10": 3.53, "optB88-vdW": 3.06, "RPBE": 5.26, "range": "2.20 eV, 58% of their mean size (0.47 eV without RPBE)", "signs": "agree"}, "in_rev-vdW-DF2": {"bonded": "Hf to 4 Hf and 1 N; C to 1 Hf; N to 1 Hf", "bonds_to_the_slab_Å": {"Hf1–N(s)": [2.13], "Hf1–Hf(s)": [3.12, 3.17, 3.17, 3.2], "C6–Hf(s)": [2.47], "N13–Hf(s)": [2.3]}, "own_bonds_Å": {"Hf1–C2": 2.46, "Hf1–C4": 2.35, "C2–C4": 1.41, "Hf1–C6": 2.44, "C4–C6": 1.51, "C6–C8": 1.55, "Hf1–C11": 2.46, "C2–C11": 1.42, "C8–C11": 1.53, "Hf1–N13": 2.18}, "bader_charge_e": -0.39, "bader_charges_e": {"Hf1": 1.43, "C2": -0.15, "C4": -0.25, "C6": -0.48, "C8": 0.04, "C11": -0.26, "N13": -1.34}, "work_function_eV": {"clean": 2.87, "with_it": 3.33}, "d_band_centre_of_the_bonded_atoms_when_clean_eV": 1.44, "largest_move_of_a_slab_atom_Å": 0.16, "wavenumbers_cm-1": "48 73 86 98 119 139 145 225 246 322 337 407 410 455 528 601 617 630 670 721 792 828 866 887 935 966 997 1041 1043 1111 1123 1229 1248 1355 1395 1429 1452 2743 2926 2927 3066 3097 3135 3317 3403", "poses_and_their_eV_above_it_on_the_structures_mesh": [["Hf to 4 Hf and 1 N; C to 1 Hf; N to 1 Hf", 0.0], ["Hf to 4 Hf and 1 N; C to 1 Hf (×2); N to 1 Hf", 0.24]], "structure_Å": "Hf1 0.00 0.00 2.11; C2 0.77 -0.64 4.35; H3 -0.01 -0.67 5.11; C4 1.02 -1.67 3.42; H5 0.67 -2.69 3.47; C6 2.10 -1.17 2.48; H7 2.81 -1.98 2.22; C8 2.73 0.03 3.23; H9 3.54 -0.30 3.94; H10 3.16 0.78 2.56; C11 1.50 0.52 3.99; H12 1.52 1.43 4.60; N13 -1.96 0.93 2.27; H14 -2.71 0.37 2.70; H15 -1.97 1.86 2.72; Hf(s) -1.07 -2.11 -0.05; Hf(s) 1.03 2.08 -0.05; Hf(s) -2.11 1.02 -0.03; Hf(s) 2.05 -1.06 0.01; N(s) -0.03 -0.01 -0.02"}, "run_times": ["a search for a fragment's poses with the learned potential PET-MAD (95 atoms): 562 s on 16 vCPUs (AMD EPYC).", "relaxations with a learned potential, and not DFT (95 atoms): 15 s on one shared H100.", "rev-vdW-DF2 relaxation of a slab, 4 runs (80 to 95 atoms): 41 to 400 s each on 16 vCPUs (AMD EPYC).", "rev-vdW-DF2 single point on a slab, with a search for lower electronic states, 3 runs (80 to 95 atoms): 50 to 641 s each on 16 vCPUs (AMD EPYC, Intel Xeon).", "r²SCAN+rVV10 single point on a slab, with a search for lower electronic states, 2 runs (80 to 95 atoms): 185 to 218 s each on 16 vCPUs (AMD EPYC).", "optB88-vdW single point on a slab, with a search for lower electronic states, 2 runs (80 to 95 atoms): 68 to 125 s each on 16 vCPUs (AMD EPYC).", "RPBE single point on a slab, with a search for lower electronic states, 2 runs (80 to 95 atoms): 60 to 211 s each on 16 vCPUs (AMD EPYC, Intel Xeon).", "rev-vdW-DF2 force constants of an adsorbate by finite differences in the DFT code, 3 runs (95 atoms): 643 to 1,811 s each on 16 vCPUs (AMD EPYC, Intel Xeon)."]}